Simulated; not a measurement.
{"formula": "Ba3(PSe4)(PO4)", "space_group": "P-1", "property": "refractive index and optical absorption", "method": {"name": "r²SCAN by independent particles, moved to HSE06's gap, without excitons, local fields, phonons or spin–orbit coupling", "program": "dft", "known_error": "In our tests on 54 crystals with direct gaps over 1.2 eV, it missed the refractive index measured below the gap by 3% on average, while Abbe numbers were about a quarter too high, and absorption near the edge was often only half the measured."}, "notes": ["Local fields, which are strong in a molecule or a molecular ion, would lower the index most along its bonds, and can halve the birefringence.", "The onsets share the error of HSE06's gap. In our tests on 150 semiconductors to which it gave 1 to 4 eV, HSE06 missed the measured gap by 0.3 eV on average, and was up to about 1 eV too narrow in ionic ones.", "Coordinates of k are in the reciprocal axes of the conventional cell.", "The remaining notes are on the crystal's structure and ground state.", "The gap in r²SCAN is typically 20 to 30% too narrow, by our tests."], "values": {"refractive_index_at_long_wavelengths": 2.13, "electronic_permittivity": 4.55, "refractive_index_at_589_nm": 2.24, "refractive_index_at_589_nm_by_polarisation": {"perpendicular to the bc plane": 2.17, "along c": 2.25, "nearly perpendicular to the ac plane": 2.3}, "birefringence_at_long_wavelengths": 0.078, "birefringence_at_589_nm": 0.131, "abbe_number": null, "onset_of_direct_absorption_at_1_per_μm_eV": 2.65, "onset_above_band_gap_eV": 0.31, "onset_of_direct_absorption_at_10_per_μm_eV": 3.45, "direct_absorption_at_589_nm_per_μm": 0, "efficiency_of_an_ideal_solar_cell_0.5_μm_thick_by_direct_absorption_percent": 8.6}, "structure": {"cell": {"a": 6.839, "b": 7.162, "c": 12.752, "alpha": 82.31, "beta": 78.7, "gamma": 80.82}, "sites": [["Ba", "2i", 0.0406, 0.1849, 0.351], ["Ba", "2i", 0.2914, 0.729, 0.1129], ["Ba", "2i", 0.3534, 0.3171, 0.623], ["P", "2i", 0.1395, 0.6951, 0.3859], ["P", "2i", 0.3939, 0.8032, 0.8077], ["O", "2i", 0.0474, 0.1729, 0.5624], ["O", "2i", 0.0697, 0.5594, 0.321], ["O", "2i", 0.2542, 0.5946, 0.4745], ["O", "2i", 0.2799, 0.8202, 0.3055], ["Se", "2i", 0.1996, 0.0564, 0.8663], ["Se", "2i", 0.2461, 0.5466, 0.8578], ["Se", "2i", 0.3418, 0.2337, 0.1119], ["Se", "2i", 0.466, 0.837, 0.6306]], "relaxed_in": "r²SCAN", "starting_structure": "a calculated one from the Materials Project"}, "ground_state": {"method": "r²SCAN", "program": "dft", "energy_above_hull_meV_per_atom": 0, "magnetic_order": "none"}, "notes_on_the_results": {"notes": ["Every transition is moved up by 0.58 eV, which makes the least direct gap 2.34 eV, as in HSE06. That is also its band gap.", "The transition across r²SCAN's least direct gap, at the zone-boundary point k = (0.5, 0, 0), is forbidden or nearly so: its Kane energy 2|p|²/m is under 0.01 eV. The first transition at that point whose mean Kane energy is 1 eV or more lies 1.54 eV higher.", "Direct absorption that is under 1 per μm, but can still matter in a thick piece, begins at the least direct gap of 2.34 eV.", "Some polarisation reaches 1 per μm at 2.61 eV, and at 3.22 eV all of them do, a spread of 0.61 eV.", "Up to 9 eV, the mean ε₂, smoothed, has a peak of 6.7 at 7.4 eV.", "The mean index rises by 0.1203 from 656 to 486 nm, for an Abbe number of 10.3, which doesn't count, since the crystal absorbs at or near those wavelengths.", "Sunlight (AM1.5G) offers 8.3 mA/cm² above the band gap of 2.34 eV, of which a film 500 nm thick on a mirror, with no reflection at its front, absorbs 4.6. With only the radiative loss of a perfect absorber with that gap, a film's efficiency would be 8.6%."]}, "run_times": {"this_property": ["HSE06 single point with band energies (26 atoms, 18 k-points, bands at 1 k-point): 3.9 min on 32 vCPUs (AMD EPYC).", "r²SCAN single point with independent-particle optics, 2 runs (26 atoms, 32 k-points): 33 s (1 k-point for the optics, 74 empty bands) and 6.6 min (141 empty bands) on 16 vCPUs.", "Together these used 4.0 vCPU-hours."]}}